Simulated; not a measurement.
{"formula": "K2Ca2IrO6", "space_group": "C2/m", "property": "relaxed structure and formation energy", "method": {"name": "r²SCAN", "program": "dft", "known_error": "On oxides and halides in our tests, it missed measured formation enthalpies by 0.07 eV per atom and volumes by 1% on average. Its competing phases and elements may have used any of our builds. Put on one zero, their energies agreed within 0.13 meV per atom in nine of ten, but about one magnetic run in fifty ended in another state."}, "notes": ["A learned potential took the relaxation's first steps, and DFT finished it. No distortion of lower symmetry was looked for, except any that an order of spins or orbitals brings, so the crystal may be unstable against one.", "The values with spin–orbit coupling rest on a further run, with no atom moved and the spins started along c. All the others leave it out.", "The hull is built from a list of measured and predicted phases of these elements, in the same method. Most of those were relaxed by a learned potential and then loosely by DFT, which in a few left the potential's cell as it was.", "In our tests the cohesive energies of 22 transition metals missed by 0.4 eV per atom on average, and a compound carries its elements' errors in proportion.", "A label such as O1 counts that element's sites, in the structure's order.", "The formation energy is relative to bcc K, fcc Ca, fcc Ir and O₂ molecules.", "Our list of phases has no other structure of this formula, so none was compared.", "Its gap is called direct or indirect in the zone of the magnetic cell, which is twice as large as the crystal's primitive cell and folds its bands.", "With spin–orbit coupling a gap in r²SCAN is usually too narrow, so it needn't be nearer the real one than the gap without.", "The magnetic orders were compared without spin–orbit coupling, which is strong on Ir, and can change which is lowest.", "r²SCAN can choose the wrong magnetic order, or give one to a crystal that really has none."], "caution": "Some of these results are doubtful; see the notes after them.", "structure": {"cell": {"a": 5.801, "b": 9.75, "c": 6.47, "beta": 107.09}, "sites": [["K", "4g", 0, 0.1699, 0], ["Ca", "4h", 0, 0.3366, 0.5], ["Ir", "2c", 0, 0, 0.5], ["O", "4i", 0.2194, 0, 0.3216], ["O", "8j", 0.1985, 0.1445, 0.6758]], "relaxed_in": "r²SCAN", "before_relaxation": {"source": "a calculated one from the Alexandria database", "space_group": "C2/m", "cell": {"a": 5.864, "b": 9.865, "c": 6.55, "beta": 106.87}, "sites": [["K", "4g", 0, 0.1684, 0], ["Ca", "4h", 0, 0.3364, 0.5], ["Ir", "2c", 0, 0, 0.5], ["O", "4i", 0.2216, 0, 0.3218], ["O", "8j", 0.1983, 0.145, 0.6756]]}}, "values": {"formation_energy_eV_per_atom": -1.992, "energy_above_hull_meV_per_atom": 7, "cohesive_energy_eV_per_atom": 4.72, "band_gap_eV": 1.21, "gap_is_direct": false, "least_direct_gap_eV": 1.22, "density_g_per_cm3": 4.24, "volume_Å3_per_atom": 15.9, "magnetic_order": "antiferromagnetic", "kind_of_order_is_decided_in_this_method": true, "net_moment_μB_per_formula_unit": 0.0, "formation_energy_with_spin_orbit_eV_per_atom": -2.0, "band_gap_with_spin_orbit_eV": 0.99, "dimensions_of_bonding": 3, "is_polar": false, "nearest_neighbours_Å": {"Ir–O": 1.95, "Ca–O": 2.31, "K–O": 2.67}, "neighbours": {"K": "6 O (2 at 2.67, 2 at 2.68 and 2 at 2.93 Å)", "Ca": "6 O (2 at 2.31, 2 at 2.33 and 2 at 2.36 Å) [CaO₆ octahedron, angles 71 to 103°]", "Ir": "6 O (2 at 1.95 and 4 at 1.96 Å) [IrO₆ octahedron]", "O1": "1 Ir at 1.95 Å, 2 Ca at 2.33 Å and 2 K at 2.67 Å", "O2": "1 Ir at 1.96 Å, 2 Ca at 2.31 and 2.36 Å and 2 K at 2.68 and 2.93 Å"}, "shortest_distances_of_other_pairs_Å": {"Ca–Ca": 3.19, "Ca–Ir": 3.28, "K–K": 3.29, "K–Ca": 3.62, "K–Ir": 3.63}, "lowest_mixture_of_other_formulas": [{"formula": "Ca3IrO6", "space_group": "R-3", "share_of_atoms": 0.303, "formation_energy_eV_per_atom": -2.364, "structure_is_from": "OQMD"}, {"formula": "K3IrO5", "space_group": "C2/m", "share_of_atoms": 0.273, "formation_energy_eV_per_atom": -1.322, "structure_is_from": "our own calculations"}, {"formula": "K3IrO4", "space_group": "I4/mmm", "share_of_atoms": 0.242, "formation_energy_eV_per_atom": -1.39, "structure_is_from": "Alexandria"}, {"formula": "CaO", "space_group": "Fm-3m", "share_of_atoms": 0.182, "formation_energy_eV_per_atom": -3.219, "structure_is_from": "the Materials Project"}], "energy_above_that_mixture_meV_per_atom": 7}, "notes_on_the_results": {"notes": ["Through its 6 O, Ca shares edges with 3 Ca and 3 Ir. Through its 6 O, Ir shares edges with 6 Ca. That count leaves out K.", "The relaxed crystal is itself among the listed phases, one from Alexandria.", "Without a U, the gap in r²SCAN of a compound with moments on an open d shell can be several times too narrow."]}, "run_times": {"relaxation_and_ground_state": ["The learned potential PET-MAD, first guess at the structure, which DFT may not use (11 atoms): 13 s on 4 vCPUs (Intel Xeon).", "r²SCAN single point, 6 runs (11 atoms): from 10 s (63 k-points, spin-polarised) to 17 s (144 k-points, spin-polarised, light settings) on 4 vCPUs, summing to 78 s.", "r²SCAN single point, 8 runs (spin-polarised): from 8 s (11 atoms, 240 k-points) to 20 s (22 atoms, 120 k-points) on 16 vCPUs, summing to 1.8 min.", "r²SCAN relaxation (11 atoms, 100 k-points, spin-polarised, 5 steps): 11 s on 16 vCPUs (Intel Xeon).", "r²SCAN single point with band energies, 3 runs (22 atoms, spin-polarised): from 11 s (24 k-points, bands at 9 k-points) to 46 s (120 k-points, bands at 78 k-points) on 16 vCPUs (Intel Xeon), summing to 82 s.", "r²SCAN+SOC single point with band energies, 2 runs (22 atoms, 24 k-points): 27 s (bands at 9 k-points) and 47 s (with a search for the band edges over many further k-points) on 16 vCPUs (Intel Xeon).", "Together these used 79 vCPU-minutes."]}}